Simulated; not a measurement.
{"fragment": "SiH3SiH2", "formula": "Si2H5", "covered_by": "iPr-amd*, 2 in the cell, or 1.3 a nm²", "abbreviations": {"iPr-amd": "N,N'-diisopropylacetamidinate, C8H17N2"}, "face": "CoSi(100)", "about": "Part of a network of reactions for the thermal atomic layer deposition of CoSi on itself. The slab was cut from the crystal at rev-vdW-DF2's lattice (a = 4.419 Å), and is 7.5 Å thick, with its lowest 50% of atoms held and Co and Si outermost. In rev-vdW-DF2 it had the lowest surface energy, by only 1 to 3%, of 29 endings of 6 low-index faces that aren't polar, each in its smallest cell, at chemical potentials midway between those of the film's equilibria with its two neighbouring solids. In rev-vdW-DF2's tests of this slab with Cl, CO and an adatom, a finer k-mesh than the energies' moved an energy of adsorption by up to 0.008 eV (0.5%), a wider cell (where the site was the same) by 0.005 eV (0.3%), and more held layers by 0.01 eV (0.7%), where the percentages are of those energies' mean size. The clean slab has no moment in rev-vdW-DF2, but r²SCAN+rVV10 has a magnetic state that is 20 meV an atom lower, which isn't used.", "method": "Plane-wave PAW DFT in our DFT code. rev-vdW-DF2 made the structures and vibrations, from starts that learned potentials proposed, and r²SCAN+rVV10, optB88-vdW and RPBE are single points on those structures. optB88-vdW is close kin to rev-vdW-DF2, so their agreement shows little. RPBE has no dispersion, so it binds large fragments too weakly, to the slab and to each other. A star marks what is adsorbed. Energies are electronic, with no zero-point energy unless they say so. PET-MAD ran with D3 dispersion. The slab is Co64Si64, with its lowest 64 atoms held, in a cell of 1.56 nm² by 25 Å, with a dipole correction. Its k-mesh is 2×2 shifted for structures and 2×2 shifted for energies, which are extrapolated from a Gaussian smearing of 0.2 eV. Each energy had a search for lower electronic states. rev-vdW-DF2's also tested for a magnet, and the other methods have spin only where it found one. In a bond or a structure the slab's atoms are marked (s) and the layer's (l), and z is from the slab's highest atom under the layer alone. Atoms count as bonded within 1.22 times the sum of their covalent radii plus 0.1 Å, and hollows of different stacking aren't told apart. Wavenumbers are with the slab held still, so by the reduced mass the stretch of a bond to one of its atoms is too low, by up to about half where that atom is much the lighter. The layer is held still too, so the stretch of a heavy atom's bond to one of its light atoms can be several times too low. The layer's copies are spectators, and whatever the equation names is added to them. Every structure has that same count, which stay whole on the slab but are arranged anew, and its energy is taken against the layer alone, as its own search arranged it, which needn't be the lowest way. What is added can squeeze the spectators into the rest of a small cell, which can cost more than on a wide face at this coverage. Only a metal atom that is added, bare or in a complex, may bond to spectators, and not if one of its ligands is their like. Any other bond to one counts as another species, and so as another step. Whether such a layer would form, or last at a process's temperature, isn't tested here.", "the_layer_alone_in_rev-vdW-DF2": {"copies_by_their_bonds": {"N to 1 Co; N to 1 Si": 2}}, "known_errors": ["Against 9 binding energies of H, O and small molecules on Ru, Rh and Ir, derived from measurements, the mean absolute error was 0.33 eV (29% of the mean size) in rev-vdW-DF2, 0.49 (43%) in r²SCAN+rVV10, 0.33 (29%) in optB88-vdW and 0.29 (25%) in RPBE. In rev-vdW-DF2, all of them were too strong. RPBE's error is mostly that of NH₃ and two alkanes, which it binds too weakly or not at all. In rev-vdW-DF2, 7 differences between them of over 0.2 eV (0.61 on average) were 25% off, and 100% had the right sign. So rev-vdW-DF2 missed our pass mark (0.2 eV and 25%, with differences under 50% off and 85% right in sign). Trends between faces are barely tested. No measured case had a halogen, a precursor or a large ligand, or was on Mo or a compound.", "That check is of clean faces. Among spectators only two values were checked, water's binding among O on Ru and CO's barrier to burning among O on Rh (with 0.44 of a layer, against the measured 0.5), and the mean absolute error was 0.18 eV (20% of the mean size) in rev-vdW-DF2, 0.33 (37%) in r²SCAN+rVV10, 0.18 (21%) in optB88-vdW and 0.27 (30%) in RPBE. These are too few for a pass.", "A lower arrangement may exist. A fragment that is no step's reactant has seldom had such a start.", "Of 161 random states and tops on covered faces, a search twice as long from another seed found one lower by over 0.1 eV for 29 (18%), by 1.12 eV at most, and only a higher one for 25. It found one for 1 of the 2 that had none.", "In 14 random cases with no spin in the narrower cells, VASP's r²SCAN+rVV10 gave the saddles' heights over their two ends within 0.008 eV of this program's on average (1.0% of their mean size), and 0.04 eV at worst."], "search": "The learned potential PET-MAD relaxed 72 starts, and then 32 changes to the lowest. Some were set aside, as it broke up (6 starts). Another learned potential relaxed the lowest again. DFT relaxed 4 of the proposed structures.", "reaction": "2 SiH4(g) → SiH3SiH2* + 1.5 H2(g)", "its_energy_eV": {"covered": {"rev-vdW-DF2": -2.54, "r²SCAN+rVV10": -2.9, "optB88-vdW": -2.26, "RPBE": -1.13, "range": "1.77 eV, 80% of their mean size (0.64 eV without RPBE)", "signs": "agree"}, "clean": {"rev-vdW-DF2": -2.43, "r²SCAN+rVV10": -2.8, "optB88-vdW": -2.12, "RPBE": -1.5}}, "rise_from_the_clean_face_eV": {"rev-vdW-DF2": -0.11, "r²SCAN+rVV10": -0.1, "optB88-vdW": -0.15, "RPBE": 0.38, "range": "0.53 eV, 286% of their mean size (0.05 eV without RPBE)", "signs": "differ, but only by RPBE's"}, "in_rev-vdW-DF2": {"bonded": "Si to 2 Co and 3 Si; H to 1 Co (×2); Si to 1 Co and 1 Si", "bonded_on_the_clean_face": "Si to 2 Co and 3 Si; H to 1 Co (×2); Si to 1 Co and 1 Si", "bonds_to_the_slab_Å": {"Si1–Co(s)": [2.28, 2.35], "Si1–Si(s)": [2.75, 2.8, 2.92], "H2–Co(s)": [1.57], "Si4–Co(s)": [2.29], "Si4–Si(s)": [2.82], "H5–Co(s)": [1.54]}, "own_bonds_Å": {"Si1–H2": 1.78, "Si1–H3": 1.51, "Si1–Si4": 2.41, "Si4–H5": 1.8, "Si4–H6": 1.51, "Si4–H7": 1.51}, "bader_charge_e": -0.06, "bader_charges_e": {"Si1": 1.03, "H2": -0.39, "H3": -0.65, "Si4": 1.59, "H5": -0.34, "H6": -0.65, "H7": -0.66}, "work_function_eV": {"the_layer_alone": 3.44, "with_it": 3.55}, "wavenumbers_cm-1": "126 158 200 268 291 383 424 464 479 597 643 647 692 842 864 903 1666 1774 2026 2047 2053", "to_the_nearest_spectators_Å": ["H7–H(l) 2.38", "Si4–H(l) 3.08"], "structure_Å": "Si1 0.00 0.00 1.26; H2 -1.75 0.24 1.44; H3 0.20 -1.04 2.34; Si4 0.80 2.17 1.93; H5 1.52 3.71 1.33; H6 -0.29 2.80 2.76; H7 1.91 1.92 2.92; Co(s) 0.68 -0.50 -0.94; Si(s) -0.40 1.74 -0.90; Si(s) 2.30 1.06 -0.19; Si(s) -0.90 -2.14 -0.21; Co(s) -1.81 0.06 -0.12; Co(s) 1.24 3.18 -0.08; H(l) 3.99 0.81 3.21; H(l) 3.13 3.77 3.15"}, "notes": ["Some of the clean face's values are from a cell of another width."], "run_times": ["a search for a fragment's layers with the learned potential PET-MAD (236 atoms): 4,004 s on 16 vCPUs (AMD EPYC).", "anneals by molecular dynamics, and relaxations with a learned potential, and not DFT (182 atoms): 47 s on one shared H100.", "relaxations with a learned potential, and not DFT, 2 runs (182 to 189 atoms): 2 to 3 s each on one shared H100.", "rev-vdW-DF2 relaxation of a slab in our DFT code, 8 runs (182 to 189 atoms): 268 to 547 s each on 16 vCPUs (AMD EPYC).", "rev-vdW-DF2 single point on a slab in our DFT code, with a search for lower electronic states, 3 runs (182 to 189 atoms): 168 to 2,221 s each on 16 vCPUs (AMD EPYC, Intel Xeon).", "a search for a fragment's poses with the learned potential PET-MAD (135 atoms): 300 s on 16 vCPUs (AMD EPYC).", "a search for a fragment's poses among spectators with the learned potential PET-MAD (189 atoms): 1,138 s on 16 vCPUs (AMD EPYC).", "r²SCAN+rVV10 single point on a slab in our DFT code, with a search for lower electronic states, 2 runs (182 to 189 atoms): 472 to 538 s each on 16 vCPUs (AMD EPYC, Intel Xeon).", "optB88-vdW single point on a slab in our DFT code, with a search for lower electronic states, 2 runs (182 to 189 atoms): 71 to 97 s each on 16 vCPUs (AMD EPYC, Intel Xeon).", "RPBE single point on a slab in our DFT code, with a search for lower electronic states, 2 runs (182 to 189 atoms): 44 to 61 s each on 16 vCPUs (AMD EPYC, Intel Xeon).", "rev-vdW-DF2 force constants of an adsorbate by finite differences in our DFT code, 2 runs (189 atoms): 796 to 967 s each on 16 vCPUs (AMD EPYC, Intel Xeon)."]}